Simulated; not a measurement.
{"formula": "C10H12BN3O2", "space_group": "Pc", "property": "band gap", "method": {"name": "HSE06, without phonons or spin–orbit coupling, but for the values that name the coupling", "program": "dft", "known_error": ""}, "notes": ["Coordinates of k are in the reciprocal axes of the conventional cell."], "values": {"band_gap_eV": 3.97, "gap_type": "direct", "valence_top_at": "zone-boundary point k = (0, 0.5, 0)", "conduction_bottom_at": "zone-boundary point k = (0, 0.5, 0)", "least_direct_gap_eV": 3.97, "band_gap_with_spin_orbit_eV": 3.97}, "structure": {"cell": {"a": 8.449, "b": 5.845, "c": 10.11, "beta": 105.49}, "sites": [["C", "2a", 0, 0.0589, 0], ["C", "2a", 0.0123, 0.4236, 0.1327], ["C", "2a", 0.3885, 0.0991, 0.2255], ["C", "2a", 0.4521, 0.2966, 0.3217], ["C", "2a", 0.6695, 0.4131, 0.0842], ["C", "2a", 0.7472, 0.2469, 0.0264], ["C", "2a", 0.761, 0.4169, 0.6673], ["C", "2a", 0.9, 0.1065, 0.399], ["C", "2a", 0.9188, 0.2481, 0.0517], ["C", "2a", 0.9309, 0.4126, 0.6903], ["H", "2a", 0.2213, 0.292, 0.5359], ["H", "2a", 0.2754, 0.4992, 0.3674], ["H", "2a", 0.3827, 0.3627, 0.7749], ["H", "2a", 0.4672, 0.2403, 0.4273], ["H", "2a", 0.5712, 0.3536, 0.3117], ["H", "2a", 0.5367, 0.4121, 0.0642], ["H", "2a", 0.6737, 0.1169, 0.9617], ["H", "2a", 0.6981, 0.288, 0.7116], ["H", "2a", 0.8156, 0.1996, 0.4446], ["H", "2a", 0.8258, 0.0198, 0.3077], ["H", "2a", 0.9792, 0.2306, 0.3683], ["H", "2a", 1.0015, 0.2779, 0.7537], ["B", "2a", 0.2023, 0.4182, 0.1406], ["O", "2a", 0.2472, 0.4557, 0.5329], ["O", "2a", 0.4565, 0.0896, 0.7364], ["N", "2a", 0.156, 0.0116, 0.0433], ["N", "2a", 0.2487, 0.1651, 0.1349], ["N", "2a", 0.3283, 0.4834, 0.2864]], "relaxed_in": "r²SCAN+rVV10", "starting_structure": "a measured one from the Crystallography Open Database"}, "ground_state": {"method": "r²SCAN+rVV10", "program": "dft", "energy_above_hull_meV_per_atom": 203, "band_gap_eV": 3.11, "magnetic_order": "none"}, "notes_on_the_results": {"notes": ["Spin–orbit coupling doesn't change the gap in r²SCAN on this structure, and so is taken not to change HSE06's."]}, "run_times": {"this_property": ["HSE06 single point with band energies (56 atoms, 12 k-points, bands at 7 k-points): 25 s on 16 vCPUs (AMD EPYC).", "r²SCAN single point, 2 runs (56 atoms): 8 s (24 k-points) and 22 s (80 k-points) on 16 vCPUs.", "r²SCAN single point with band energies, 2 runs (56 atoms, 24 k-points): 9 s (bands at 22 k-points) and 20 s (bands at 62 k-points) on 16 vCPUs (AMD EPYC).", "r²SCAN+SOC single point with band energies (56 atoms, 24 k-points, with a search for the band edges over many further k-points): 81 s on 16 vCPUs (AMD EPYC).", "Together these used 44 vCPU-minutes.", "Of these, the runs added for a study of the band edges with spin–orbit coupling (methods run: r²SCAN, r²SCAN+SOC) used 37 vCPU-minutes.", "A calculation may also rest on runs that weren't added for it."]}}